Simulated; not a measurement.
{"formula": "C16H15NOS", "space_group": "Cc", "property": "electric field gradients and quadrupole couplings", "method": {"name": "r²SCAN+rVV10", "program": "dft", "known_error": "In our tests on 74 crystals, 83 quadrupole couplings of various elements lay typically 10% from the measured ones, and within 25% four times in five, though small ones can be far off."}, "notes": ["The gradients are for atoms at rest. Vzz is the tensor's principal value of largest size. A coupling is the size of eQVzz/h, for the isotope's tabulated quadrupole moment Q (Stone, IAEA, INDC(NDS)-0833, 2021). A site's number counts its element's sites in the structure's order.", "Our tests had no ²H, and no ¹⁴N in a molecule. Where water or a CH₃, NH₃ or NH₄ group turns, a measured coupling is an average, and can be far smaller.", "The remaining notes are on the crystal's structure and ground state.", "In a crystal of molecules, the gap in r²SCAN+rVV10 was typically 35 to 45% narrower than by G₀W₀ in our tests."], "caution": "Some of these results are doubtful; see the notes after them.", "values": {"sites": {"C1": {"Vzz_1e21_V_per_m2": 3.18, "asymmetry": 0.05}, "C2": {"Vzz_1e21_V_per_m2": 2.64, "asymmetry": 0.54}, "C3": {"Vzz_1e21_V_per_m2": 3.23, "asymmetry": 0.45}, "C4": {"Vzz_1e21_V_per_m2": -0.85, "asymmetry": 0.96}, "C5": {"Vzz_1e21_V_per_m2": 3.2, "asymmetry": 0.19}, "C6": {"Vzz_1e21_V_per_m2": 2.77, "asymmetry": 0.11}, "C7": {"Vzz_1e21_V_per_m2": 2.6, "asymmetry": 0.18}, "C8": {"Vzz_1e21_V_per_m2": 0.84, "asymmetry": 0.85}, "C9": {"Vzz_1e21_V_per_m2": -1.76, "asymmetry": 0.58}, "C10": {"Vzz_1e21_V_per_m2": 1.47, "asymmetry": 0.66}, "C11": {"Vzz_1e21_V_per_m2": 0.92, "asymmetry": 0.61}, "C12": {"Vzz_1e21_V_per_m2": 2.14, "asymmetry": 0.31}, "C13": {"Vzz_1e21_V_per_m2": -2.39, "asymmetry": 0.34}, "C14": {"Vzz_1e21_V_per_m2": 2.95, "asymmetry": 0.17}, "C15": {"Vzz_1e21_V_per_m2": 2.86, "asymmetry": 0.2}, "C16": {"Vzz_1e21_V_per_m2": 2.77, "asymmetry": 0.07}, "H1": {"Vzz_1e21_V_per_m2": 2.84, "asymmetry": 0.06, "isotope": "2H", "quadrupole_coupling_size_MHz": 0.196, "highest_NQR_line_MHz": 0.15}, "H2": {"Vzz_1e21_V_per_m2": 2.76, "asymmetry": 0.03, "isotope": "2H", "quadrupole_coupling_size_MHz": 0.191, "highest_NQR_line_MHz": 0.145}, "H3": {"Vzz_1e21_V_per_m2": 2.7, "asymmetry": 0.03, "isotope": "2H", "quadrupole_coupling_size_MHz": 0.187, "highest_NQR_line_MHz": 0.141}, "H4": {"Vzz_1e21_V_per_m2": 2.75, "asymmetry": 0.05, "isotope": "2H", "quadrupole_coupling_size_MHz": 0.19, "highest_NQR_line_MHz": 0.145}, "H5": {"Vzz_1e21_V_per_m2": 2.87, "asymmetry": 0.07, "isotope": "2H", "quadrupole_coupling_size_MHz": 0.198, "highest_NQR_line_MHz": 0.152}, "H6": {"Vzz_1e21_V_per_m2": 2.89, "asymmetry": 0.01, "isotope": "2H", "quadrupole_coupling_size_MHz": 0.2, "highest_NQR_line_MHz": 0.15}, "H7": {"Vzz_1e21_V_per_m2": 2.79, "asymmetry": 0.02, "isotope": "2H", "quadrupole_coupling_size_MHz": 0.193, "highest_NQR_line_MHz": 0.145}, "H8": {"Vzz_1e21_V_per_m2": 2.7, "asymmetry": 0.01, "isotope": "2H", "quadrupole_coupling_size_MHz": 0.186, "highest_NQR_line_MHz": 0.14}, "H9": {"Vzz_1e21_V_per_m2": 2.89, "asymmetry": 0.06, "isotope": "2H", "quadrupole_coupling_size_MHz": 0.199, "highest_NQR_line_MHz": 0.153}, "H10": {"Vzz_1e21_V_per_m2": 2.82, "asymmetry": 0.06, "isotope": "2H", "quadrupole_coupling_size_MHz": 0.195, "highest_NQR_line_MHz": 0.149}, "H11": {"Vzz_1e21_V_per_m2": 2.92, "asymmetry": 0.06, "isotope": "2H", "quadrupole_coupling_size_MHz": 0.202, "highest_NQR_line_MHz": 0.154}, "H12": {"Vzz_1e21_V_per_m2": 2.79, "asymmetry": 0.09, "isotope": "2H", "quadrupole_coupling_size_MHz": 0.193, "highest_NQR_line_MHz": 0.149}, "H13": {"Vzz_1e21_V_per_m2": 2.89, "asymmetry": 0.06, "isotope": "2H", "quadrupole_coupling_size_MHz": 0.199, "highest_NQR_line_MHz": 0.153}, "H14": {"Vzz_1e21_V_per_m2": 2.67, "asymmetry": 0.02, "isotope": "2H", "quadrupole_coupling_size_MHz": 0.185, "highest_NQR_line_MHz": 0.139}, "H15": {"Vzz_1e21_V_per_m2": 2.81, "asymmetry": 0.04, "isotope": "2H", "quadrupole_coupling_size_MHz": 0.194, "highest_NQR_line_MHz": 0.147}, "O": {"Vzz_1e21_V_per_m2": -14.9, "asymmetry": 0.28, "isotope": "17O", "quadrupole_coupling_size_MHz": 9.24, "highest_NQR_line_MHz": 2.73}, "N": {"Vzz_1e21_V_per_m2": -8.64, "asymmetry": 0.14, "Vzz_axis": "at 87° to its shortest bond (to C)", "isotope": "14N", "quadrupole_coupling_size_MHz": 4.27, "highest_NQR_line_MHz": 3.35}, "S": {"Vzz_1e21_V_per_m2": 16.3, "asymmetry": 0.49, "isotope": "33S", "quadrupole_coupling_size_MHz": 27.3, "highest_NQR_line_MHz": 14.2}}}, "structure": {"cell": {"a": 11.72, "b": 13.995, "c": 7.632, "beta": 89.88}, "sites": [["C", "4a", 0, 0.0462, 0], ["C", "4a", 0.0369, 0.177, 0.7996], ["C", "4a", 0.0392, 0.3203, 0.4423], ["C", "4a", 0.0508, 0.2263, 0.3438], ["C", "4a", 0.0745, 0.4094, 0.7114], ["C", "4a", 0.0759, 0.1061, 0.9134], ["C", "4a", 0.1252, 0.2399, 0.7055], ["C", "4a", 0.1252, 0.3796, 0.8867], ["C", "4a", 0.1525, 0.173, 0.4081], ["C", "4a", 0.1906, 0.1796, 0.577], ["C", "4a", 0.2, 0.2943, 0.8379], ["C", "4a", 0.2891, 0.1236, 0.6095], ["C", "4a", 0.3239, 0.0746, 0.4638], ["C", "4a", 0.3435, 0.3752, 0.3562], ["C", "4a", 0.3833, 0.4445, 0.4714], ["C", "4a", 0.42, 0.3143, 0.2715], ["H", "4a", 0.032, -0.0077, 0.0895], ["H", "4a", 0.0541, 0.2424, 0.2041], ["H", "4a", 0.0578, 0.3586, 0.9782], ["H", "4a", 0.1291, 0.4606, 0.6428], ["H", "4a", 0.1666, 0.0965, 0.9334], ["H", "4a", 0.1732, 0.4377, 0.9461], ["H", "4a", 0.2247, 0.2499, 0.9491], ["H", "4a", 0.2774, 0.3183, 0.7703], ["H", "4a", 0.2527, 0.3678, 0.3325], ["H", "4a", 0.3348, 0.12, 0.7325], ["H", "4a", 0.3245, 0.4913, 0.54], ["H", "4a", 0.3942, 0.025, 0.4511], ["H", "4a", 0.3879, 0.2589, 0.1855], ["H", "4a", 0.4725, 0.3156, 0.8649], ["H", "4a", 0.4901, 0.0587, 0.2207], ["O", "4a", 0.0036, 0.3934, 0.3702], ["N", "4a", 0.0711, 0.32, 0.6113], ["S", "4a", 0.2371, 0.0976, 0.2877]], "relaxed_in": "r²SCAN+rVV10", "starting_structure": "a measured one from the Crystallography Open Database"}, "ground_state": {"method": "r²SCAN+rVV10", "program": "dft", "energy_above_hull_meV_per_atom": 166, "magnetic_order": "none"}, "notes_on_the_results": {"notes": ["Among the atoms of N, Vzz lies along 2 different directions.", "By Löwdin's projections, N's p orbital along the axis of Vzz holds 1.58 electrons, and the two across it 1.18 each on average. These counts move charge from anions to cations, so they compare only between sites with like neighbours, and to about 0.03 electron. In our tests such counts followed large changes of a gradient, but not always those of about 10%.", "Where the asymmetry is near 1, Vzz's sign and axis say little.", "The remaining notes are on the crystal's structure and ground state.", "Its volume ends 6% smaller than in the measured structure from which it began. The calculation leaves out thermal and zero-point expansion."]}, "run_times": {"this_property": ["r²SCAN+rVV10 single point with electric field gradients (68 atoms, 64 k-points): 40 s on 16 vCPUs (Intel Xeon).", "r²SCAN+rVV10 single point (68 atoms, 64 k-points): 61 s on 16 vCPUs (Intel Xeon).", "Together these used 27 vCPU-minutes."]}}